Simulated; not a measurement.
{"formula": "HgSnAs2", "space_group": "I-42d", "property": "relaxed structure and formation energy", "method": {"name": "r²SCAN+rVV10", "program": "our DFT code", "known_error": "On compounds with a large volume per atom in our tests, it missed measured formation enthalpies by 0.06 eV per atom and volumes by 1.7% on average. Its competing phases and elements may have used any of our builds. Put on one zero, their energies agreed within 0.13 meV per atom in nine of ten, but about one magnetic run in fifty ended in another state."}, "notes": ["A learned potential took the relaxation's first steps, and DFT finished it. No distortion of lower symmetry was looked for, except any that an order of spins or orbitals brings, so the crystal may be unstable against one.", "The values with spin–orbit coupling rest on a further run, with no atom moved. All the others leave it out. In our tests on six compounds, our DFT code and VASP differed by 0.01 eV per atom on average in the coupling's effect on the formation energy.", "The hull is built from a list of measured and predicted phases of these elements, in the same method. Most of those were relaxed by a learned potential and then loosely by DFT, which in a few left the potential's cell as it was.", "Our list of phases has no other structure of this formula, so none was compared."], "caution": "Some of these results are doubtful; see the notes after them.", "values": {"formation_energy_eV_per_atom": -0.035, "energy_above_hull_meV_per_atom": 18, "cohesive_energy_eV_per_atom": 2.62, "band_gap_eV": 0.0, "states_at_fermi_level_per_eV_per_atom": 0.005, "unenhanced_sommerfeld_coefficient_mJ_per_K2_per_mol_of_atoms": 0.012, "density_g_per_cm3": 6.93, "volume_Å3_per_atom": 28.09, "magnetic_order": "none", "formation_energy_with_spin_orbit_eV_per_atom": -0.05, "band_gap_with_spin_orbit_eV": 0.0, "states_at_fermi_level_with_spin_orbit_per_eV_per_atom": 0.005, "dimensions_of_bonding": 3, "is_polar": false, "nearest_neighbours_Å": {"Sn–As": 2.62, "Hg–As": 2.64}, "neighbours": {"Hg": "4 As at 2.64 Å [HgAs₄ tetrahedron]", "Sn": "4 As at 2.62 Å [SnAs₄ tetrahedron]", "As": "2 Sn at 2.62 Å and 2 Hg at 2.64 Å"}, "lowest_mixture_of_other_formulas": [{"formula": "SnAs3", "space_group": "R-3m", "share_of_atoms": 0.5, "formation_energy_eV_per_atom": -0.059, "structure_is_by_analogy": true}, {"formula": "SnAs", "space_group": "I4mm", "share_of_atoms": 0.25, "formation_energy_eV_per_atom": -0.094, "structure_is_by_analogy": true}, {"formula": "Hg", "share_of_atoms": 0.25}], "energy_above_that_mixture_meV_per_atom": 18}, "structure": {"cell": {"a": 6.12, "c": 11.998}, "sites": [["Hg", "4a", 0, 0, 0], ["Sn", "4b", 0, 0, 0.5], ["As", "8d", 0.2527, 0.25, 0.125]], "relaxed_in": "r²SCAN+rVV10", "before_relaxation": {"source": "a calculated one, made by putting other elements into a structure from the Materials Project or the Crystallography Open Database and relaxing it with the learned potential PET-OMat", "space_group": "I-42d", "cell": {"a": 6.249, "c": 12.237}, "sites": [["Hg", "4a", 0, 0, 0], ["Sn", "4b", 0, 0, 0.5], ["As", "8d", 0.253, 0.25, 0.125]]}}, "notes_on_the_results": {"notes": ["The states at the Fermi level are averaged over about 0.1 eV. The mesh of k-points doesn't resolve so few, so they and the Sommerfeld coefficient are only rough.", "Through its 4 As, Hg shares corners with 4 Hg (Hg–As–Hg 108°) and 8 Sn. Through its 4 As, Sn shares corners with 8 Hg and 4 Sn (Sn–As–Sn 110°).", "The formation energy is relative to solid Hg, grey Sn and grey As.", "The relaxed crystal is itself among the listed phases, one built by analogy with a form of CdSnAs₂.", "No moments survive from a start with parallel spins.", "Any gap is under 0.05 eV, as the valence and conduction bands touch or nearly do. They are at most 0.02 eV apart.", "With spin–orbit coupling any gap is at most 0.04 eV.", "Its bands, in r²SCAN+rVV10, touch or overlap only slightly, and that functional can close a real gap."]}, "run_times": {"relaxation_and_ground_state": ["Our DFT code, r²SCAN+rVV10 single point, 5 runs (8 atoms): from 5 s (75 k-points, light settings) to 30 s (6×6×6 k-mesh) on 4 vCPUs, summing to 76 s.", "Our DFT code, r²SCAN+rVV10 relaxation (8 atoms, 75 k-points, 5 steps): 8 s on 16 vCPUs (Intel Xeon).", "Our DFT code, r²SCAN+rVV10 single point with band energies, 2 runs (8 atoms, 5×5×5 k-mesh): 14 s (bands at 24 k-points) and 17 s (bands at 70 k-points) on 4 vCPUs.", "Our DFT code, r²SCAN+rVV10 single point with band energies (8 atoms, 5×5×5 k-mesh, bands at 302 k-points): 12 s on 16 vCPUs (AMD EPYC).", "Our DFT code, r²SCAN+rVV10 single point with band energies, 2 runs (8 atoms, 5×5×5 k-mesh): 3 s (bands at 36 k-points) and 3 s (bands at 20 k-points) on one H100 GPU.", "Our DFT code, r²SCAN+rVV10 single point with density of states (8 atoms, 75 k-points, 600-point k-mesh for the density of states): 76 s on 4 vCPUs (AMD EPYC 7R43).", "Our DFT code, r²SCAN+rVV10+SOC single point with density of states (8 atoms, 75 k-points, 600-point k-mesh for the density of states): 98 s on 16 vCPUs (Intel Xeon).", "Our DFT code, r²SCAN+rVV10+SOC single point with band energies (8 atoms, 75 k-points, bands at 11 k-points): 48 s on 4 vCPUs (Intel Xeon Platinum 8488C).", "Together these used 47 vCPU-minutes and 6 s of an H100."]}}